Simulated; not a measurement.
{"step": "Ru(CH3)Cl3* + H* → RuCl3* + CH4*", "face": "Ru(0001)", "about": "Part of a network of reactions for the thermal atomic layer deposition of Ru on itself. The slab was cut from the crystal at rev-vdW-DF2's lattice (a = 2.711, c = 4.276 Å), and is 6.4 Å thick, with its lowest 50% of atoms held. In rev-vdW-DF2's tests of this slab with Cl, CO and an adatom, a finer k-mesh than the energies' moved an energy of adsorption by up to 0.01 eV (0.5%), a wider cell (where the site was the same) by 0.01 eV (0.6%), and more held layers by 0.07 eV (3.3%), where the percentages are of those energies' mean size.", "method": "Plane-wave PAW DFT in our DFT code. rev-vdW-DF2 made the structures and vibrations, from starts that learned potentials proposed, and r²SCAN+rVV10, optB88-vdW and RPBE are single points on those structures. optB88-vdW is close kin to rev-vdW-DF2, so their agreement shows little, and RPBE has no dispersion, so it binds large fragments too weakly. A star marks what is adsorbed. Each fragment is alone in its cell on a clean face, where a film that grows is crowded and rough. Energies are electronic, with no zero-point energy unless they say so. The slab is Ru64, with its lowest 32 atoms held, in a cell of 1.02 nm² by 25 Å, with a dipole correction. Its k-mesh is 2×2 shifted for structures and 3×3 shifted for energies, which are extrapolated from a Gaussian smearing of 0.2 eV. Each energy had a search for lower electronic states. rev-vdW-DF2's also tested for a magnet, and the other methods have spin only where it found one. Wavenumbers are with the slab held still, so by the reduced mass the stretch of a bond to one of its atoms is too low, by up to about half where that atom is much the lighter. Reactants and products are each at their lowest found, and apart, from runs that aren't among those timed here. Atoms count as bonded within 1.22 times the sum of their covalent radii plus 0.1 Å, and hollows of different stacking aren't told apart.", "search": "The learned potential PET-MAD began 18 scans and 40 guesses with the bonds half made, and refined the lowest, which it also tried at 24 other places. Another learned potential climbed from 32 copies of the lowest tops. DFT tried 4 of the lowest paths, and a lower one may exist. Moves between sites and conformers are taken to be faster than the step. One calculator jumped between all these structures, which is the likely cause of any warning on its trajectory's energy.", "known_errors": ["Against 15 barriers of small molecules on Ru, Rh, Ir and NiAl, derived from measurements (three are those of functionals that match molecular beams, one of them RPBE), the mean absolute error was 0.41 eV (46% of the mean size) in rev-vdW-DF2, 0.50 (55%) in r²SCAN+rVV10, 0.35 (39%) in optB88-vdW and 0.16 (18%) in RPBE. On average rev-vdW-DF2 put the 7 from the gas 0.56 eV (77%) too low, the 5 splittings on the surface 0.29 eV (31%) too low and the 3 recombinations 0.28 eV (22%) too high. In rev-vdW-DF2, 29 differences between them of over 0.2 eV (0.87 on average) were 58% off, and 86% had the right sign. So rev-vdW-DF2 missed our pass mark (0.2 eV and 25%, with differences under 50% off and 85% right in sign). RPBE met it. Trends between faces are barely tested. No measured case had a halogen, a precursor or a large ligand, or was on Mo or a silicide.", "In all 26 whole reactions that were checked against tabulated enthalpies (of metal halides, carbonyls and RuO₄), all four methods put the way from the gaseous precursor to the film too far uphill, by a mean 1.6 to 1.9 eV a molecule (47% to 57% of the mean size). Their spread doesn't show this error, and how it's shared among the steps is unknown.", "A random 162 steps were searched again on PET-MAD alone, about three times as hard and from another seed. In rev-vdW-DF2 its top was over 0.1 eV lower (about 14% of a typical barrier) in 24, and that much higher in 11. Only 10 of the lower ones were converged saddles that lead to the products, and those were at most 0.5 eV lower.", "As a test of the program alone, VASP made r²SCAN+rVV10 single points on the same structures for 1099 steps of smaller fragments without spin. Its barriers differed from our DFT code's by a mean 0.004 eV (0.6% of their mean size), and by at most 0.03."], "outcome": "The top is a saddle that was converged on DFT's forces, with a negative curvature along its mode. DFT relaxations from its two sides gave the structures before and after it. Those could stop at 0.05 eV/Å, so either may be a shelf and no true minimum. It's the highest point of a path of several stages, not all of which DFT followed.", "top_above_the_reactants_eV": {"rev-vdW-DF2": 0.66, "r²SCAN+rVV10": 0.74, "optB88-vdW": 0.59, "RPBE": 0.47, "range": "0.27 eV, 44% of their mean size (0.15 eV without RPBE)"}, "reaction_energy_eV": {"rev-vdW-DF2": 0.57, "r²SCAN+rVV10": 0.83, "optB88-vdW": 0.41, "RPBE": 0.04, "range": "0.79 eV, 171% of their mean size (0.42 eV without RPBE)", "signs": "agree"}, "rates": {"about": "By transition-state theory, at kT/h over the highest in free energy of the top and the two sides, with no tunnelling, diffusion or count of equivalent paths. Where two fragments meet, a constant is per site, and is to be multiplied by both coverages. The adsorbate's atoms vibrate harmonically on a rigid slab, with imaginary modes and those under 50 cm⁻¹ raised to that, which understates the entropy of what is loosely bound.", "°C": [200, 300, 400], "forward": {"rev-vdW-DF2_zero_point_change_to_the_top_eV": 0.04, "rev-vdW-DF2_prefactor_over_the_top_at_300_°C_per_s": "2.1e+13", "log10_rate_constant_per_s": {"rev-vdW-DF2": [5.9, 7.2, 8.2], "r²SCAN+rVV10": [5.0, 6.5, 7.5], "optB88-vdW": [6.6, 7.8, 8.7], "RPBE": [7.9, 8.9, 9.6], "range": [2.9, 2.4, 2.1], "range_without_RPBE": [1.6, 1.3, 1.2]}}, "backward": {"rev-vdW-DF2_zero_point_change_to_the_top_eV": -0.08, "rev-vdW-DF2_prefactor_over_the_top_at_300_°C_per_s": "1.2e+09", "log10_rate_constant_per_s": {"rev-vdW-DF2": [9.1, 9.0, 8.9], "r²SCAN+rVV10": [10.9, 10.5, 10.2], "optB88-vdW": [8.0, 8.1, 8.2], "RPBE": [5.4, 5.9, 6.3], "range": [5.5, 4.6, 3.9], "range_without_RPBE": [2.9, 2.4, 2.0]}}}, "in_rev-vdW-DF2": {"apart": {"Ru(CH3)Cl3*": "Ru to 3 Ru; C to 1 Ru; H to 1 Ru; Cl to 2 Ru (×2); Cl to 1 Ru", "H*": "H to 3 Ru", "RuCl3*": "Ru to 3 Ru; Cl to 1 Ru (×2); Cl to 2 Ru", "CH4*": "no bond to the slab"}, "along_the_path": {"before": {"eV_against_the_top_on_the_structures_mesh": -0.15, "parting_Ru1–C2_Å": 2.11, "forming_C2–H9_Å": 2.62, "bonded": "Ru to 3 Ru; Cl to 1 Ru; Cl to 2 Ru (×2); H to 1 Ru"}, "top": {"eV_against_the_top_on_the_structures_mesh": 0.0, "parting_Ru1–C2_Å": 2.15, "forming_C2–H9_Å": 1.49, "bonded": "Ru to 3 Ru; Cl to 1 Ru; Cl to 2 Ru (×2); H to 1 Ru"}, "after": {"eV_against_the_top_on_the_structures_mesh": -0.11, "parting_Ru1–C2_Å": 2.37, "forming_C2–H9_Å": 1.18, "bonded": "Ru to 3 Ru; Cl to 1 Ru; Cl to 2 Ru (×2)"}}, "at_the_top": {"bonds_to_the_slab_Å": {"Ru1–Ru(s)": [2.54, 2.9, 2.97], "Cl6–Ru(s)": [2.42], "Cl7–Ru(s)": [2.48, 2.64], "Cl8–Ru(s)": [2.49, 2.64], "H9–Ru(s)": [1.97]}, "own_bonds_Å": {"Ru1–C2": 2.15, "C2–H3": 1.1, "C2–H4": 1.11, "C2–H5": 1.1, "Ru1–Cl6": 2.37, "Ru1–Cl7": 2.46, "Ru1–Cl8": 2.43, "Ru1–H9": 1.72}, "bader_charge_e": -0.85, "bader_charges_e": {"Ru1": 0.58, "C2": -0.16, "H3": 0.04, "H4": 0.03, "H5": 0.04, "Cl6": -0.45, "Cl7": -0.46, "Cl8": -0.45, "H9": -0.04}, "work_function_eV": {"clean": 5.3, "with_it": 4.68}, "d_band_centre_of_the_bonded_atoms_when_clean_eV": -1.46, "largest_move_of_a_slab_atom_Å": 0.14, "wavenumbers_cm-1": "480i 46 51 76 136 143 159 170 192 195 199 214 216 232 258 281 460 469 891 917 1211 1366 1406 1535 2853 3000 3058", "structure_Å": "Ru1 0.00 0.00 2.24; C2 -0.32 -1.75 3.46; H3 0.46 -2.52 3.44; H4 -0.15 -1.06 4.32; H5 -1.31 -2.20 3.55; Cl6 -2.28 0.61 2.46; Cl7 0.60 2.38 2.13; Cl8 2.35 -0.58 2.16; H9 -0.50 -1.62 1.98; Ru(s) -0.57 -1.80 0.03; Ru(s) -1.95 0.53 0.07; Ru(s) 0.75 0.50 -0.13; Ru(s) 2.11 2.89 0.02; Ru(s) -0.57 2.92 0.01; Ru(s) 3.47 0.51 0.03; Ru(s) 2.16 -1.83 0.01"}}, "notes": ["In r²SCAN+rVV10 the top lies below the reactants or the products, so the barrier is only the rise to the higher of those."], "run_times": ["a search for a fragment's poses with the learned potential PET-MAD (72 atoms): 358 s on 16 vCPUs (AMD EPYC).", "a search for a step's saddles with the learned potential PET-MAD (73 atoms): 2,453 s on 16 vCPUs (Intel Xeon).", "rev-vdW-DF2 search for a saddle and its ends in our DFT code, with the learned potential PET-MAD choosing the steps, 2 runs (73 atoms): 2,104 to 3,471 s each on 16 vCPUs (AMD EPYC, Intel Xeon).", "rev-vdW-DF2 relaxation of a slab in our DFT code (64 atoms): 29 s on 16 vCPUs (AMD EPYC).", "rev-vdW-DF2 single point on a slab in our DFT code, with a search for lower electronic states, 3 runs (64 to 73 atoms): 18 to 319 s each on 16 vCPUs (AMD EPYC).", "r²SCAN+rVV10 single point on a slab in our DFT code, with a search for lower electronic states, 2 runs (64 to 73 atoms): 115 to 148 s each on 16 vCPUs (AMD EPYC).", "optB88-vdW single point on a slab in our DFT code, with a search for lower electronic states, 2 runs (64 to 73 atoms): 35 to 185 s each on 16 vCPUs (AMD EPYC, Intel Xeon).", "RPBE single point on a slab in our DFT code, with a search for lower electronic states, 2 runs (64 to 73 atoms): 31 to 125 s each on 16 vCPUs (AMD EPYC, Intel Xeon).", "searches for saddles and their ends with a learned potential, and not DFT (73 atoms): 19 s on one shared H100.", "rev-vdW-DF2 force constants of an adsorbate by finite differences in our DFT code, 2 runs (73 atoms): 428 to 978 s each on 16 vCPUs (AMD EPYC, Intel Xeon)."]}